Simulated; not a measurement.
{"formula": "Ca6MgAl", "space_group": "I4/mmm", "property": "orbital make-up of the electronic states", "method": {"name": "r²SCAN, with Löwdin's projections of the states", "program": "our DFT code", "known_error": "In our tests on 61 crystals, our DFT code and VASP agreed within 0.05 eV on a centre and 1 point on a share nine times in ten, but another choice of orbitals often changes a share by 10 to 60% of itself, and typically moves a centre by 0.1 eV, or by 0.3 for an early metal's d and 0.7 for a metal's p."}, "notes": ["Our DFT code projects the states on free atoms' orbitals, made orthogonal by Löwdin's method, and our own script averages over energy, so counts and shares are approximate.", "A shell's centre is the mean energy of the middle 80% of its filled states, over all its element's atoms, and its marks are the means around their 10% and 90% points. Its count includes its share of the bonds, so a formally empty shell has one too.", "Energies are from the Fermi level, and states are counted down to −17 eV. A shell may have gaps between its marks, so its centre is a mean and needn't be a level. Weight in a distant band can pull a mark far out, and the centre too.", "Densities of states are of both spins, and are converged to about 5%, except beside narrow peaks and in dips. Those at the Fermi level are averaged over about 0.1 eV, so beside a steep edge they take in its tail.", "The rest of the states lies in shells that aren't named, such as most elements' outer s, or in no orbital, as between the atoms. Most metals' empty p shells aren't projected on, so their neighbours' counts and shares take in part of that weight.", "The empty d shell of Ca is projected on for the shares, and not for the counts.", "The d shell of Ca is wide enough to take in part of the neighbours' states, so its weight at the Fermi level can be too high."], "structure": {"cell": {"a": 5.429, "c": 19.225}, "sites": [["Ca", "4e", 0, 0, 0.2492], ["Ca", "8g", 0, 0.5, 0.0992], ["Mg", "2a", 0, 0, 0], ["Al", "2b", 0, 0, 0.5]], "relaxed_in": "r²SCAN", "starting_structure": "a calculated one from the Alexandria database"}, "values": {"filled_shells": {"Al 3p": {"electrons_per_atom": 3.6, "centre_eV": -1.18, "lower_mark_eV": -2.9, "upper_mark_eV": -0.2}}, "states_at_the_fermi_level_per_eV_per_atom": 0.8, "mean_states_per_eV_per_atom_in_ranges_from_the_fermi_level": {"−1.5 to 0 eV": 0.73, "−0.3 to 0 eV": 0.99, "0 to 0.3 eV": 0.64, "0 to 1.5 eV": 1.01}, "shares_at_the_fermi_level_percent": {"Ca 3d": 60, "Al 3p": 13, "the rest": 28}, "states_at_the_fermi_level_per_eV_per_atom_of_its_element": {"Ca 3d": 0.63, "Al 3p": 0.8}}, "ground_state": {"method": "r²SCAN", "program": "our DFT code", "energy_above_hull_meV_per_atom": 36, "magnetic_order": "none"}, "notes_on_the_results": {"notes": ["Within 1.5 eV of the Fermi level the density of states, per eV and atom and averaged over about 0.1 eV, is highest (1.65) at +1.15 eV. Within 1.5 eV of the Fermi level it is lowest (0.51) at the lower end of that range."]}, "run_times": {"this_property": ["Our DFT code, r²SCAN single point with density of states, 2 runs (8 atoms, 7×7×7 k-mesh, 13×13×13 k-mesh for the density of states): 19 to 21 s each on 16 vCPUs (AMD EPYC).", "Of these, the runs added for the analysis of the shells (methods run: r²SCAN) used 5.6 vCPU-minutes.", "Of these, the runs added for the analysis of the Fermi level (methods run: r²SCAN) used 5.1 vCPU-minutes.", "A calculation may also rest on runs that weren't added for it."]}}